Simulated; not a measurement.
{"formula": "ZnCoAl4O8", "space_group": "F-43m", "property": "refractive index and optical absorption", "method": {"name": "r²SCAN+U by independent particles, moved to HSE06's gap, without excitons, local fields, phonons or spin–orbit coupling", "program": "dft", "known_error": "We have no test on magnets, and in our tests on 54 other crystals with direct gaps over 1.2 eV, it missed the refractive index measured below the gap by 3% on average."}, "notes": ["In a magnet one shift for all transitions is crude, and those within an ion's own shell, which colour many such crystals, are missing. Its magnetic order, with its orbitals, has less symmetry than the given structure, and so adds to any difference between polarisations. Domains, or warmth, would average that part out.", "The onsets share the error of HSE06's gap. In our tests on 44 magnetic insulators of 3d metals, HSE06 missed the measured gap, mostly an edge of absorption, by 0.7 eV on average, and was usually too wide.", "The remaining notes are on the crystal's structure and ground state.", "In our tests on oxides, the gap in r²SCAN with a U missed measured ones by 0.5 eV on average, and was about as often too wide as too narrow.", "r²SCAN+U can choose the wrong magnetic order, or give one to a crystal that really has none."], "caution": "Some of these results are doubtful; see the notes after them.", "values": {"refractive_index_at_long_wavelengths": 1.77, "electronic_permittivity": 3.13, "refractive_index_at_589_nm": 1.79, "abbe_number": 58, "onset_of_direct_absorption_at_1_per_μm_eV": 5.14, "onset_above_band_gap_eV": 0.17, "onset_of_direct_absorption_at_10_per_μm_eV": 6.13, "direct_absorption_at_589_nm_per_μm": 0, "efficiency_of_an_ideal_solar_cell_0.5_μm_thick_by_direct_absorption_percent": 0.0}, "structure": {"cell": {"a": 8.093}, "sites": [["Zn", "4a", 0, 0, 0], ["Co", "4c", 0.25, 0.25, 0.25], ["Al", "16e", 0.6249, 0.6249, 0.6249], ["O", "16e", 0.3896, 0.3896, 0.3896], ["O", "16e", 0.8608, 0.8608, 0.8608]], "relaxed_in": "r²SCAN+U (U = 2.3 eV on Co)", "starting_structure": "a calculated one, made by putting other elements into a structure from the Materials Project or the Crystallography Open Database and relaxing it with the learned potential PET-OMat"}, "ground_state": {"method": "r²SCAN+U", "program": "dft", "energy_above_hull_meV_per_atom": 1, "magnetic_order": "antiferromagnetic"}, "notes_on_the_results": {"notes": ["Every transition is moved up by 0.83 eV, which makes the least direct gap 5.06 eV, as in HSE06. The band gap in HSE06 is 4.97 eV, and without phonons nothing is absorbed between the two.", "The transition across r²SCAN+U's least direct gap is forbidden or nearly so: its Kane energy 2|p|²/m is under 0.01 eV. The first transition at that point whose mean Kane energy is 1 eV or more lies 0.48 eV higher.", "Some polarisation reaches 1 per μm at 5.13 eV, and at 5.23 eV all of them do, a spread of 0.10 eV.", "Up to 12 eV, the mean ε₂, smoothed, has 5 peaks, of which the lowest in energy and the most prominent are 0.34 at 5.3 eV, 1.0 at 6.5 eV, 1.7 at 9.5 eV and 2.8 at 11.5 eV.", "The order of its spins splits polarisations that the given structure makes alike, so the spread of the onsets is unsure, and the birefringence may owe something to that order."]}, "run_times": {"this_property": ["HSE06 single point with band energies (28 atoms, 32 k-points, bands at 1 k-point, spin-polarised): 70 s on 16 vCPUs (AMD EPYC).", "r²SCAN+U single point with independent-particle optics, 2 runs (28 atoms, 216 k-points, spin-polarised): 49 s (1 k-point for the optics, 53 empty bands) and 11 min (77 empty bands) on 16 vCPUs (AMD EPYC).", "Together these used 3.3 vCPU-hours."]}}